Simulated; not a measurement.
{"fragment": "Ti(N(CH3)2)4", "formula": "TiC8H24N4", "covered_by": "I*, 10 in the cell, or 5.5 a nm²", "face": "C54-TiSi₂(111)", "about": "Part of a network of reactions for the thermal atomic layer deposition of TiSi2 on itself. The slab was cut from the crystal at rev-vdW-DF2's lattice (a = 4.805, b = 8.267, c = 8.541 Å), and is 6.9 Å thick, with its lowest 42% of atoms held and Si outermost. In rev-vdW-DF2 it had the lowest surface energy of 26 endings of 9 low-index faces that aren't polar, each in its smallest cell, at chemical potentials midway between those of the film's equilibria with its two neighbouring solids. In rev-vdW-DF2's tests of this slab with Cl, CO and an adatom, a finer k-mesh than the energies' moved an energy of adsorption by up to 0.01 eV (1.1%), a wider cell (where the site was the same) by 0.006 eV (0.5%), and more held layers by 0.04 eV (3.5%), where the percentages are of those energies' mean size. The film is taken to be this form of the crystal, though it may grow in another, or be amorphous.", "method": "Plane-wave PAW DFT in our DFT code. rev-vdW-DF2 made the structures and vibrations, from starts that learned potentials proposed, and r²SCAN+rVV10, optB88-vdW and RPBE are single points on those structures. optB88-vdW is close kin to rev-vdW-DF2, so their agreement shows little. RPBE has no dispersion, so it binds large fragments too weakly, to the slab and to each other. A star marks what is adsorbed. Energies are electronic, with no zero-point energy unless they say so. PET-MAD ran with D3 dispersion. The slab is Ti32Si64, with its lowest 40 atoms held, in a cell of 1.82 nm² by 30 Å, with a dipole correction. Its k-mesh is 2×2 shifted for structures and 2×2 shifted for energies, which are extrapolated from a Gaussian smearing of 0.2 eV. Each energy had a search for lower electronic states. rev-vdW-DF2's also tested for a magnet, and the other methods have spin only where it found one. In a bond or a structure the slab's atoms are marked (s) and the layer's (l), and z is from the slab's highest atom under the layer alone. Atoms count as bonded within 1.22 times the sum of their covalent radii plus 0.1 Å, and hollows of different stacking aren't told apart. Wavenumbers are with the slab held still, so by the reduced mass the stretch of a bond to one of its atoms is too low, by up to about half where that atom is much the lighter. The layer is held still too, so the stretch of a heavy atom's bond to one of its light atoms can be several times too low. The layer's copies are spectators, and whatever the equation names is added to them. Every structure has that same count, which stay whole on the slab but are arranged anew, and its energy is taken against the layer alone, as its own search arranged it, which needn't be the lowest way. What is added can squeeze the spectators into the rest of a small cell, which can cost more than on a wide face at this coverage. Only a metal atom that is added, bare or in a complex, may bond to spectators, and not if one of its ligands is their like. Any other bond to one counts as another species, and so as another step. Whether such a layer would form, or last at a process's temperature, isn't tested here.", "the_layer_alone_in_rev-vdW-DF2": {"copies_by_their_bonds": {"I to 1 Si and 1 Ti": 8, "I to 1 Si": 2}, "it_rebuilds_the_face": "It moves atoms of the slab by up to about 0.8 Å."}, "known_errors": ["Against 9 binding energies of H, O and small molecules on Ru, Rh and Ir, derived from measurements, the mean absolute error was 0.33 eV (29% of the mean size) in rev-vdW-DF2, 0.49 (43%) in r²SCAN+rVV10, 0.33 (29%) in optB88-vdW and 0.29 (25%) in RPBE. In rev-vdW-DF2, all of them were too strong. RPBE's error is mostly that of NH₃ and two alkanes, which it binds too weakly or not at all. In rev-vdW-DF2, 7 differences between them of over 0.2 eV (0.61 on average) were 25% off, and 100% had the right sign. So rev-vdW-DF2 missed our pass mark (0.2 eV and 25%, with differences under 50% off and 85% right in sign). Trends between faces are barely tested. No measured case had a halogen, a precursor or a large ligand, or was on Mo or a compound.", "In all 26 whole reactions that were checked against tabulated enthalpies (of metal halides, carbonyls and RuO₄), all four methods put the way from the gaseous precursor to the film too far uphill, by a mean 1.6 to 1.9 eV a molecule (47% to 57% of the mean size). Their spread doesn't show this error, and how it's shared among the steps is unknown.", "That check is of clean faces. Among spectators only two values were checked, water's binding among O on Ru and CO's barrier to burning among O on Rh (with 0.44 of a layer, against the measured 0.5), and the mean absolute error was 0.18 eV (20% of the mean size) in rev-vdW-DF2, 0.33 (37%) in r²SCAN+rVV10, 0.18 (21%) in optB88-vdW and 0.27 (30%) in RPBE. These are too few for a pass.", "A lower arrangement may exist. A fragment that is no step's reactant has seldom had such a start.", "Of 161 random states and tops on covered faces, a search twice as long from another seed found one lower by over 0.1 eV for 29 (18%), by 1.12 eV at most, and only a higher one for 25. It found one for 1 of the 2 that had none.", "In 14 random cases with no spin in the narrower cells, VASP's r²SCAN+rVV10 gave the saddles' heights over their two ends within 0.008 eV of this program's on average (1.0% of their mean size), and 0.04 eV at worst."], "search": "The learned potential PET-MAD relaxed 112 starts, and then 64 changes to the lowest. The starts brought the free molecule down onto the layer or into a hole in it, or took its poses from the clean face, so a lower form may lie behind a barrier. One more had DFT's state on the clean face, held while the spectators settled. Some were set aside, as a spectator rose out of contact with the slab (2 starts); two spectators came within bonding distance (1 start); one of the slab's atoms left its site (1 start). Another learned potential relaxed the lowest again. DFT relaxed 5 of the proposed structures.", "reaction": "Ti(N(CH3)2)4(g) → Ti(N(CH3)2)4*", "its_energy_eV": {"covered": {"rev-vdW-DF2": -0.73, "r²SCAN+rVV10": -0.89, "optB88-vdW": -0.98, "RPBE": 0.88, "range": "1.86 eV, 214% of their mean size (0.25 eV without RPBE)", "signs": "differ, but only by RPBE's"}, "clean": {"rev-vdW-DF2": -1.86, "r²SCAN+rVV10": -2.03, "optB88-vdW": -1.98, "RPBE": 0.38}}, "rise_from_the_clean_face_eV": {"rev-vdW-DF2": 1.13, "r²SCAN+rVV10": 1.14, "optB88-vdW": 1.0, "RPBE": 0.51, "range": "0.63 eV, 67% of their mean size (0.14 eV without RPBE)", "signs": "agree"}, "in_rev-vdW-DF2": {"bonded": "no bond to the slab", "bonded_on_the_clean_face": "Ti to 2 Si and 1 Ti; N to 1 Si (×2)", "bonds_to_the_slab_Å": "none, and the nearest contact is 2.38 Å", "own_bonds_Å": {"Ti1–N6": 1.9, "C2–N6": 1.45, "N6–C7": 1.45, "Ti1–N15": 1.92, "C11–N15": 1.45, "N15–C16": 1.45, "Ti1–N24": 1.92, "C20–N24": 1.45, "N24–C25": 1.45, "Ti1–N33": 1.96, "C29–N33": 1.43, "N33–C34": 1.45}, "bader_charge_e": 0.09, "bader_charges_e": {"Ti1": 1.97, "C2": 0.33, "N6": -1.12, "C7": 0.36, "C11": 0.34, "N15": -1.12, "C16": 0.34, "C20": 0.35, "N24": -1.14, "C25": 0.32, "C29": 0.35, "N33": -1.12, "C34": 0.33}, "work_function_eV": {"the_layer_alone": 5.04, "with_it": 4.59}, "wavenumbers_cm-1": "17 30 39 42 46 55 64 69 77 90 94 104 113 126 147 160 171 185 188 195 196 205 205 224 243 245 266 270 288 290 294 309 331 349 359 515 550 569 581 934 938 938 961 1039 1041 1043 1048 1054 1056 1057 1059 1094 1100 1105 1105 1144 1149 1156 1160 1220 1229 1231 1240 1330 1376 1381 1385 1387 1394 1402 1406 1406 1409 1413 1416 1417 1425 1426 1429 1431 1434 1436 1440 1442 1450 1453 1459 2633 2831 2843 2848 2851 2853 2853 2856 2860 2861 2879 2883 2885 2885 2892 2896 2950 2953 2973 2994 2996 3000 3007 3014", "to_the_nearest_spectators_Å": ["H27–I(l) 2.92", "H30–I(l) 3.12", "H31–I(l) 3.12"], "structure_Å": "Ti1 0.00 0.00 4.86; C2 0.05 2.31 6.48; H3 -0.79 2.71 7.08; H4 0.98 2.79 6.86; H5 -0.09 2.65 5.44; N6 0.13 0.86 6.56; C7 0.36 0.37 7.89; H8 -0.46 0.67 8.58; H9 0.41 -0.73 7.88; H10 1.30 0.76 8.32; C11 -0.72 -2.88 5.32; H12 -0.62 -3.67 4.55; H13 -0.65 -3.37 6.31; H14 -1.72 -2.43 5.23; N15 0.31 -1.87 5.17; C16 1.65 -2.42 5.28; H17 2.41 -1.64 5.15; H18 1.81 -2.90 6.27; H19 1.83 -3.20 4.51; C20 -2.90 0.98 4.69; H21 -2.60 1.54 5.59; H22 -3.28 1.71 3.94; H23 -3.74 0.31 4.95; N24 -1.77 0.23 4.16; C25 -2.12 -0.54 2.98; H26 -2.41 0.11 2.13; H27 -1.26 -1.15 2.64; H28 -2.96 -1.23 3.17; C29 1.40 0.82 2.34; H30 2.12 0.11 1.85; H31 0.40 0.58 1.96; H32 1.68 1.83 1.97; N33 1.45 0.73 3.77; C34 2.72 1.17 4.30; H35 2.94 2.22 4.00; H36 3.56 0.54 3.93; H37 2.72 1.12 5.40; I(l) 0.75 -2.89 1.42; I(l) 4.88 -1.32 1.50; I(l) -1.40 3.10 1.58"}, "notes": ["Ti(N(CH3)2)4* is bound differently on the clean face (Ti to 2 Si and 1 Ti; N to 1 Si (×2)), so the two faces' values are of unlike states."], "run_times": ["a search for a fragment's layers with the learned potential PET-MAD (116 atoms): 2,469 s on 16 vCPUs (AMD EPYC).", "anneals by molecular dynamics, and relaxations with a learned potential, and not DFT (106 atoms): 65 s on one shared H100.", "relaxations with a learned potential, and not DFT, 2 runs (106 to 143 atoms): 1 to 2 s each on one shared H100.", "rev-vdW-DF2 relaxation of a slab in our DFT code, 10 runs (106 to 143 atoms): 112 to 981 s each on 16 vCPUs (AMD EPYC, Intel Xeon).", "rev-vdW-DF2 single point on a slab in our DFT code, with a search for lower electronic states, 4 runs (106 to 143 atoms): 67 to 550 s each on 16 vCPUs (Intel Xeon).", "a search for a fragment's poses with the learned potential PET-MAD (133 atoms): 2,240 s on 16 vCPUs (AMD EPYC).", "a search for a fragment's poses among spectators with the learned potential PET-MAD (143 atoms): 1,457 s on 16 vCPUs (AMD EPYC).", "a search for spectators' places around a held fragment with the learned potential PET-MAD (143 atoms): 611 s on 16 vCPUs (AMD EPYC).", "r²SCAN+rVV10 single point on a slab in our DFT code, with a search for lower electronic states, 2 runs (106 to 143 atoms): 97 to 367 s each on 16 vCPUs (AMD EPYC).", "optB88-vdW single point on a slab in our DFT code, with a search for lower electronic states, 2 runs (106 to 143 atoms): 46 to 134 s each on 16 vCPUs (AMD EPYC, Intel Xeon).", "RPBE single point on a slab in our DFT code, with a search for lower electronic states, 2 runs (106 to 143 atoms): 36 to 53 s each on 16 vCPUs (AMD EPYC, Intel Xeon).", "rev-vdW-DF2 force constants of an adsorbate by finite differences in our DFT code, 7 runs (143 atoms): 914 to 6,170 s each on 16 vCPUs (AMD EPYC, Intel Xeon)."]}